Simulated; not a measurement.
{"material": "amorphous B₇₃N₂₇ at 2.450 g/cm³", "family": "covalent amorphous films", "design": {"base": "B", "second": "N", "second_percent": 27, "third": null, "third_percent": 0, "fourth": null, "fourth_percent": 0, "packing": 81}, "nominal_atomic_percent": {"B": 73.0, "N": 27.0}, "method": "One cell of this glass, which learned potentials quenched from the melt and DFT then relaxed. One cell's values scatter about the glass's. Springs hindered gas molecules from forming while it was hot, and where there is Si they also hinder any O from bonding to C or H. The density is an input. So fast a quench leaves far more dangling bonds than a real film has, and the composition may really crystallise or unmix. VASP then calculated the cells in r²SCAN+rVV10 at one k-point, without spin. A cell counts as relaxed if no force is over 0.15 eV/Å. A learned potential proposes how the ions follow a strain or a field, and directions in which it slides are pinned. That can leave one cell's modulus a fifth too high. The moduli are Voigt's averages, an upper bound. Neighbours are counted within 0.4 Å of the sum of their covalent radii but not across four-membered rings, and their means are over the atoms other than hydrogen. The mean bond length averages each kind of bond's median, and leaves out bonds to hydrogen. The formation energy is from the elements' crystals and molecules, whose runs had their own cutoff and k-meshes, with no correction. The electrons' responses are plain r²SCAN's. The spectrum is of independent electrons on a finer mesh, with the empty bands raised by HSE06's shift. The index is at 633 nm, from ε∞ in a finite field, with that spectrum's dispersion. A defect's absorption can pull a cell's index below √ε∞.", "check_against_measurements": {"summary": "Against measurements on deposited films, at their measured densities, this method's mean error, and its root-mean-square error in a change, were: Young's modulus 15% high and 31% (9 cases, and 4 with no value); index 31% high and 76% (10 cases, and 7 with no value); dielectric constant κ 4% low and 23% (13 cases, and 1 with no value). Over amorphous materials of all sorts, they were 1% high and 2% for 50 bond lengths, and 1% high and 13% for 53 coordination numbers. The index did no better than predicting no change. No formation energy or thermal conductivity was compared.", "properties": {"Young's modulus": {"bar": "missed, with an error in a change of 31%, against a bar of 22% and 143% for predicting no change", "least_change_taken_as_resolved": "37%"}, "dielectric constant κ": {"bar": "missed, with an error in a change of 23%, against a bar of 15% and 40% for predicting no change", "least_change_taken_as_resolved": "27%"}, "mean bond length": {"bar": "missed, with an error in a change of 2.7% among films, against a bar of 2% and 22% for predicting no change", "least_change_taken_as_resolved": "4%"}, "mean coordination number": {"bar": "missed, with an error in a change of 13% (15% among films), against a bar of 10% and 69% for predicting no change", "least_change_taken_as_resolved": "17%"}}, "failed": {"refractive index": "an error in a change of 76%, against a bar of 3.5% and 18% for predicting no change"}}, "atoms_in_the_cell": {"B": 73, "N": 27}, "density_g_per_cm3": 2.45, "youngs_modulus_gpa": 340.822, "mean_coordination": 4.36, "mean_bond_length_angstrom": 1.669, "formation_energy_ev_per_atom": -0.324, "pressure_gpa": -6.57, "bulk_modulus_gpa": 181.568, "shear_modulus_gpa": 143.546, "hse06_gap_between_levels_at_gamma_ev": 0.907, "failures": ["It gave no response to a field. Its ε∞ was very uneven or far too large, as a level in the gap can make it, and is left out."], "structure_from_the_learned_potential": {"cubic_cell_side_angstrom": 9.249, "positions_angstrom": {"B": [[1.288, 4.999, 8.322], [5.757, 8.826, 5.382], [7.823, 0.078, 0.351], [7.034, 8.1, 8.599], [5.905, 3.662, 0.819], [1.376, 1.65, 6.406], [4.742, 3.656, 3.072], [2.474, 7.904, 4.882], [6.245, 8.004, 2.727], [1.358, 5.661, 5.901], [7.268, 1.66, 9.087], [6.154, 0.229, 8.931], [3.222, 1.635, 3.95], [4.328, 6.306, 7.133], [0.977, 0.661, 1.807], [7.794, 2.204, 3.578], [3.817, 2.364, 2.341], [8.063, 7.849, 2.802], [0.68, 7.384, 7.631], [4.063, 5.407, 2.111], [4.534, 7.837, 2.785], [1.611, 4.823, 1.547], [4.186, 8.153, 4.918], [1.672, 1.274, 4.702], [6.67, 5.464, 2.622], [7.95, 3.035, 1.951], [7.778, 7.74, 7.028], [5.472, 0.288, 2.667], [3.528, 4.787, 8.972], [2.66, 3.128, 1.347], [0.276, 8.976, 0.382], [0.048, 0.584, 6.93], [7.643, 6.054, 5.024], [8.332, 3.441, 4.848], [3.735, 0.481, 2.833], [4.918, 4.943, 4.828], [1.15, 2.943, 5.405], [9.033, 1.761, 2.527], [4.72, 1.212, 1.544], [2.039, 0.277, 3.097], [1.729, 1.11, 7.918], [4.732, 3.587, 8.912], [1.007, 1.46, 0.169], [1.091, 2.407, 1.511], [4.527, 0.444, 0.036], [8.963, 2.11, 6.044], [4.332, 2.367, 5.087], [6.447, 0.875, 4.179], [6.263, 8.834, 7.206], [4.691, 0.647, 4.363], [7.448, 5.391, 7.573], [3.203, 4.042, 6.534], [2.36, 4.74, 3.974], [7.08, 6.825, 0.405], [7.043, 8.422, 4.21], [6.116, 1.346, 7.66], [8.655, 9.152, 1.887], [3.861, 7.225, 0.308], [5.99, 3.642, 8.002], [3.915, 2.248, 0.405], [2.234, 8.883, 8.635], [4.789, 2.389, 7.573], [7.845, 1.542, 7.259], [2.286, 2.62, 8.869], [8.848, 1.067, 8.587], [0.13, 2.152, 4.256], [5.619, 7.292, 4.19], [6.628, 2.698, 4.737], [8.546, 5.067, 0.762], [4.876, 7.79, 6.49], [7.425, 2.945, 6.275], [0.377, 7.91, 5.027], [9.136, 4.875, 3.319]], "N": [[6.194, 5.848, 4.261], [7.05, 2.795, 0.836], [7.569, 5.607, 9.075], [2.387, 4.025, 8.059], [5.529, 4.587, 2.018], [3.568, 8.626, 9.093], [9.205, 8.301, 6.577], [1.53, 6.846, 5.08], [3.953, 2.706, 6.447], [7.528, 6.373, 6.543], [4.05, 6.901, 1.743], [4.219, 5.187, 6.22], [0.998, 5.969, 7.283], [8.621, 4.922, 4.686], [8.289, 7.485, 4.311], [5.313, 3.417, 4.463], [3.766, 4.934, 3.596], [1.079, 7.957, 8.887], [1.281, 4.884, 2.984], [0.682, 4.997, 0.435], [1.98, 4.28, 5.421], [3.87, 6.186, 8.535], [6.987, 6.889, 1.957], [1.474, 8.967, 4.442], [7.047, 4.031, 7.241], [3.027, 4.683, 1.197], [8.112, 4.685, 2.212]]}}, "structure_relaxed_by_dft": {"cubic_cell_side_angstrom": 9.249, "positions_angstrom": {"B": [[1.284, 5.073, 8.336], [5.715, 8.815, 5.329], [7.817, 0.063, 0.277], [6.991, 8.105, 8.527], [5.863, 3.638, 0.884], [1.441, 1.529, 6.597], [4.709, 3.648, 3.137], [2.47, 7.866, 4.834], [6.239, 8.035, 2.66], [1.314, 5.624, 5.874], [7.208, 1.682, 9.133], [6.14, 0.23, 8.885], [3.284, 1.621, 4.134], [4.342, 6.355, 7.187], [0.89, 0.634, 1.749], [7.848, 2.156, 3.631], [3.608, 2.365, 2.583], [8.022, 7.814, 2.734], [0.729, 7.417, 7.552], [4.052, 5.374, 2.154], [4.55, 7.783, 2.79], [1.625, 4.892, 1.562], [4.18, 8.139, 4.958], [1.774, 1.202, 4.828], [6.643, 5.454, 2.626], [8.002, 3.085, 1.959], [7.786, 7.707, 6.991], [5.286, 0.254, 2.528], [3.574, 4.765, 8.992], [2.74, 3.12, 1.369], [0.284, 9.076, 0.181], [0.003, 0.552, 6.736], [7.634, 6.044, 5.024], [8.309, 3.425, 4.887], [3.61, 0.555, 2.889], [4.937, 4.99, 4.86], [1.317, 2.82, 5.495], [9.125, 1.853, 2.54], [4.459, 1.407, 1.552], [1.969, 0.141, 2.975], [2.293, 1.278, 8.112], [4.736, 3.546, 8.915], [0.982, 1.475, 0.021], [1.099, 2.423, 1.378], [4.622, 0.349, 0.247], [9.025, 2.19, 6.059], [4.355, 2.467, 5.149], [6.443, 0.897, 4.138], [6.296, 8.966, 7.151], [4.696, 0.628, 4.308], [7.378, 5.347, 7.577], [3.221, 4.092, 6.58], [2.367, 4.716, 3.99], [7.014, 6.82, 0.362], [7.047, 8.449, 4.139], [6.184, 1.458, 7.659], [8.632, 9.095, 1.778], [3.865, 7.17, 0.381], [6.088, 3.294, 8.034], [3.799, 2.094, 9.246], [2.384, 8.943, 8.704], [4.686, 2.387, 7.644], [7.841, 1.415, 7.098], [2.177, 2.74, 8.942], [8.757, 1.121, 8.55], [0.174, 2.137, 4.292], [5.619, 7.313, 4.149], [6.62, 2.674, 4.741], [8.529, 5.107, 0.758], [4.885, 7.838, 6.512], [7.463, 2.946, 6.303], [0.359, 7.88, 4.973], [9.14, 4.879, 3.327]], "N": [[6.195, 5.878, 4.255], [7.053, 2.799, 0.9], [7.524, 5.589, 9.075], [2.351, 4.089, 8.09], [5.507, 4.554, 2.06], [3.621, 8.561, 0.033], [9.169, 8.268, 6.502], [1.52, 6.824, 5.049], [3.953, 2.775, 6.471], [7.491, 6.352, 6.541], [4.035, 6.847, 1.808], [4.234, 5.248, 6.246], [0.983, 5.989, 7.26], [8.623, 4.902, 4.692], [8.273, 7.474, 4.265], [5.346, 3.452, 4.508], [3.77, 4.941, 3.636], [1.147, 8.062, 8.753], [1.287, 4.896, 2.993], [0.68, 5.085, 0.46], [1.993, 4.247, 5.431], [3.883, 6.181, 8.573], [6.946, 6.878, 1.92], [1.464, 8.955, 4.379], [7.06, 3.975, 7.289], [3.035, 4.672, 1.223], [8.105, 4.687, 2.223]]}}, "run_times": ["melt and quenches on learned NEPs in LAMMPS, and an anneal on PET-MAD-S 1.6, 6 runs (100 atoms): 5,503 to 5,598 s each on 4 vCPUs (AMD EPYC).", "r²SCAN+rVV10 relaxation in VASP, 5 runs (100 atoms): 451 to 1,183 s each on 16 vCPUs (AMD EPYC, Intel Xeon).", "r²SCAN response to a field in VASP, 4 runs (100 atoms): 499 to 1,156 s each on 16 vCPUs (AMD EPYC, Intel Xeon).", "r²SCAN+rVV10 force constants in VASP, 3 runs (100 atoms): 397 to 798 s each on 16 vCPUs (AMD EPYC, Intel Xeon).", "r²SCAN+rVV10 elastic constants in VASP, 5 runs (100 atoms): 495 to 911 s each on 16 vCPUs (AMD EPYC, Intel Xeon).", "HSE06 levels in VASP, 4 runs (100 atoms): 39 to 99 s each on 16 vCPUs (AMD EPYC, Intel Xeon).", "r²SCAN optical spectrum in VASP, 4 runs (100 atoms): 155 to 304 s each on 16 vCPUs (Intel Xeon).", "r²SCAN+rVV10 force constants in VASP, with no result: 389 s on 16 vCPUs (AMD EPYC)."]}